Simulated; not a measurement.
{"formula": "MnPd6Bi", "space_group": "P4/mmm", "property": "magnetic moments under pressure", "method": {"name": "r²SCAN, from cells of slightly less and more volume with the shape and atoms relaxed, at 0 K", "program": "dft", "known_error": "In our tests of r²SCAN on three strongly magnetic metals, the net moment's fall with pressure was within 12% of the measured one in two of them, but three times too small in YFe₂, and in 29 crystals whose d ln m/d ln V was 1 or more, another meta-GGA found no magnetic order in half, and typically differed by a factor of two in the rest."}, "notes": ["The values leave out spin–orbit coupling.", "The remaining notes are on the crystal's structure and ground state.", "r²SCAN can give a metal moments that are too large, or that the real one lacks, and can choose the wrong order."], "caution": "The crystal's structure or ground state is in some doubt; see the notes after the results.", "structure": {"cell": {"a": 4.011, "c": 7.973}, "sites": [["Mn", "1a", 0, 0, 0], ["Pd", "1c", 0.5, 0.5, 0], ["Pd", "1d", 0.5, 0.5, 0.5], ["Pd", "4i", 0, 0.5, 0.2378], ["Bi", "1b", 0, 0, 0.5]], "relaxed_in": "r²SCAN", "starting_structure": "a calculated one from the Alexandria database"}, "values": {"log_moment_slope_with_log_volume": 0.17, "hydrostatic_bulk_modulus_GPa": 151}, "ground_state": {"method": "r²SCAN", "program": "dft", "energy_above_hull_meV_per_atom": 2, "magnetic_order": "ferromagnetic", "kind_of_order_is_decided_in_this_method": false}, "notes_on_the_results": {"notes": ["With 2% less and more volume (steps of 0.02 in ln V), and the shape and atoms relaxed, in the same magnetic order, the pressure changes by +3.19 and −2.86 GPa, which is a bulk modulus of 151 GPa. Each 1% of volume changes a by 0.31% and c by 0.38%.", "The integral of the spin density's size, which is 0.66 μB per atom, changes by −0.35% when squeezed and by +0.33% when stretched, so d ln m/d ln V is 0.17. The net moment changes by −0.024 and +0.024 μB per formula unit.", "The remaining notes are on the crystal's structure and ground state.", "The magnetic order is undecided, since the lowest states are too close to rank with confidence."]}, "run_times": {"this_property": ["r²SCAN relaxation in a fixed cell, 7 runs (8 atoms, 648 k-points, spin-polarised): from 11 s (1 step) to 21 s (3 steps) on 16 vCPUs (AMD EPYC), summing to 1.8 min."]}}